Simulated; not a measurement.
{"formula": "Ba5Mn3O12F", "space_group": "P6_3/m", "property": "dielectric response", "method": {"name": "r²SCAN+U (U = 1.7 eV on Mn) finite displacements for the vibrations and the Born charges, by forces and Berry phases, and HSE06 perturbation theory for the electronic permittivity, at 0 K, in its magnetic order and averaged over that order's domains", "program": "dft", "known_error": "In our tests of this method on magnetic insulators in which HSE06 gave a value, most of them with a U, the electronic permittivity was typically 5% from the measured one (12 crystals, whose mean errors reached 10%), and the static one typically 7% (15, many measured at room temperature, whose mean errors reached 21%)."}, "notes": ["Perturbation theory here doesn't take r²SCAN with spin, so the electronic permittivity is HSE06's, on the same structure.", "The indices and the reflectance, at normal incidence, hold well below the gap and above the vibrations, and the polarisability is by Clausius and Mossotti's relation. A single permittivity is a mean over directions, and the single index and the reflectance follow from the mean electronic permittivity. The principal indices are listed lowest first, and the birefringence is their spread.", "Tensors have x along a and y in the plane of a and b, and a Born tensor is that of the atom at its site's listed position, with a row for each direction of the field. An element's sites are numbered in the structure's order.", "The listed frequencies are harmonic, at Γ and transverse, with each degenerate set given once. Stability away from Γ wasn't calculated.", "The remaining notes are on the crystal's structure and ground state.", "In our tests on oxides, the gap in r²SCAN with a U missed measured ones by 0.5 eV on average, and was about as often too wide as too narrow.", "r²SCAN+U can choose the wrong magnetic order, or give one to a crystal that really has none."], "caution": "The crystal's structure or ground state is in some doubt; see the notes after the results.", "values": {"static_permittivity": 11.5, "electronic_permittivity": 3.31, "ionic_permittivity": 8.19, "refractive_index": 1.82, "principal_refractive_indices": [1.808, 1.825, 1.825], "birefringence": 0.017, "reflectance_below_the_gap": 0.084, "electronic_polarisability_Å3_per_formula_unit": 38.1, "static_permittivity_tensor": [[12.0, 0, 0], [0, 12.0, 0], [0, 0, 10.6]], "electronic_permittivity_tensor": [[3.33, 0, 0], [0, 3.33, 0], [0, 0, 3.27]], "born_charges_e": [{"site": "Ba1", "mean": 2.78, "tensor": [[2.7, 0.22, 0], [-0.22, 2.7, 0], [0, 0, 2.93]]}, {"site": "Ba2", "mean": 2.85, "tensor": [[2.76, -0.2, 0], [0.02, 3.07, 0], [0, 0, 2.7]]}, {"site": "Mn", "mean": 3.27, "tensor": [[3.64, 0.38, 0], [0.43, 3.09, 0], [0, 0, 3.08]]}, {"site": "O1", "mean": -1.81, "tensor": [[-2.56, 0.6, 0], [0.57, -1.72, 0], [0, 0, -1.16]]}, {"site": "O2", "mean": -2.05, "tensor": [[-3.22, 0.84, 0], [0.84, -1.6, 0], [0, 0, -1.33]]}, {"site": "O3", "mean": -1.81, "tensor": [[-1.18, -0.11, -0.03], [-0.12, -1.73, 0.69], [-0.09, 0.79, -2.52]]}, {"site": "F", "mean": -1.45, "tensor": [[-1.86, -0.11, 0], [0.11, -1.86, 0], [0, 0, -0.64]]}], "infrared_active_frequencies_cm-1": [55, 62, 84, 110, 115, 125, 153, 164, 195, 204, 260, 328, 331, 350, 359, 362, 763, 764, 814, 821], "permittivity_that_each_adds": [0.5, 0.6, 0.24, 0.2, 0.46, 3.35, 0.38, 0.79, 0.21, 0.03, 0.35, 0.04, 0.19, 0.01, 0.01, 0.17, 0.22, 0.41, 0.02, 0.01], "other_optical_frequencies_cm-1": [52, 52, 55, 64, 69, 72, 76, 84, 85, 95, 106, 108, 109, 111, 118, 121, 125, 126, 132, 143, 149, 153, 154, 156, 158, 162, 163, 166, 186, 187, 187, 196, 196, 198, 255, 313, 316, 316, 321, 328, 331, 334, 341, 352, 355, 369, 376, 377, 382, 387, 769, 772, 777, 779, 779, 782, 792, 799, 817, 819, 819, 849], "highest_polar_longitudinal_frequency_cm-1": 853}, "structure": {"cell": {"a": 10.369, "c": 7.874}, "sites": [["Ba", "4f", "1/3", "2/3", 0.0013], ["Ba", "6h", 0.2566, 0.0166, 0.25], ["Mn", "6h", 0.0335, 0.6325, 0.25], ["O", "6h", 0.1248, 0.5351, 0.25], ["O", "6h", 0.4811, 0.3276, 0.25], ["O", "12i", 0.0919, 0.7449, 0.0781], ["F", "2a", 0, 0, 0.25]], "relaxed_in": "r²SCAN+U (U = 1.7 eV on Mn)", "starting_structure": "a calculated one from the Materials Project"}, "ground_state": {"method": "r²SCAN+U", "program": "dft", "energy_above_hull_meV_per_atom": 0, "magnetic_order": "ferrimagnetic", "kind_of_order_is_decided_in_this_method": false}, "notes_on_the_results": {"notes": ["Of the 8.19 that the ions add to the mean permittivity, 3.35 comes from the vibration at 125 cm⁻¹ (kinetic energy 40% O, 39% Ba and 21% Mn) and 0.79 from that at 164 cm⁻¹ (42% O, 32% Ba and 26% Mn). The lowest vibration that adds 0.1 or more is at 55 cm⁻¹ (87% F), and adds 0.50. The polar vibrations' mean frequency, weighted by what each adds and taken over inverse squares, is 110 cm⁻¹.", "The lowest optical vibration's kinetic energy is 83% Ba and 12% O, and the highest one's 72% O and 28% Mn.", "The structure's symmetry forbids piezoelectricity.", "For comparison, the crystal was relaxed again and calculated wholly in PBEsol, with a U of 3.9 eV on Mn. Its volume there is 2.5% smaller. Its gap on the k-mesh is then 1.87 eV. That gives a mean electronic permittivity of 3.86 and a static one of 12.8, with the lowest vibration at 51 cm⁻¹. That relaxation, and any run in PBEsol with phonons or Berry phases, count in this record's times, but not in its values.", "The remaining notes are on the crystal's structure and ground state.", "The magnetic order is undecided, since the lowest states are too close to rank with confidence."]}, "run_times": {"this_property": ["r²SCAN+U finite-difference Γ-point phonons with their ground state (42 atoms, 36 k-points, spin-polarised): 95 min on 16 vCPUs (Intel Xeon).", "r²SCAN+U single point with Berry-phase polarisation, 153 runs (42 atoms, 36 k-points, spin-polarised): 34 s to 2.7 min each on 16 vCPUs, summing to 3.2 h.", "HSE06 single point (42 atoms, 12 k-points, spin-polarised): 29 min on 16 vCPUs (Intel Xeon).", "HSE06 DFPT permittivity and Born charges with their ground state (42 atoms, 12 k-points, further k-points of its own for the field's response, spin-polarised): 29 min on 32 vCPUs (Intel Xeon).", "PBEsol+U single point, 3 runs (42 atoms, spin-polarised): from 22 s (3×3×3 k-mesh) to 74 s (75 k-points) on 16 vCPUs (Intel Xeon), summing to 2.1 min.", "PBEsol+U search for the lowest filling of the orbitals (42 atoms, 2×2×2 k-mesh, spin-polarised, light settings): 3.5 min on 4 vCPUs (Intel Xeon).", "PBEsol+U relaxation (42 atoms, 3×3×3 k-mesh, spin-polarised, 6 steps): 59 s on 16 vCPUs (Intel Xeon).", "PBEsol+U single point with band energies, 3 runs (42 atoms, 75 k-points, spin-polarised): from 1.7 min (bands at 47 k-points) to 2.5 min (bands at 20 k-points) on 16 vCPUs (Intel Xeon), summing to 6.0 min.", "PBEsol+U DFPT Γ-point phonons, permittivity and Born charges with their ground state (42 atoms, 24 k-points, further k-points of its own for the field's response, spin-polarised): 24 min on 16 vCPUs (Intel Xeon).", "Together these used 109 vCPU-hours."]}}